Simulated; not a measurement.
{"formula": "Cs5AuBi2", "space_group": "R-3m", "property": "refractive index and optical absorption", "method": {"name": "r²SCAN+rVV10 by independent particles, moved to HSE06's gap, without excitons, local fields, phonons or spin–orbit coupling", "program": "dft", "known_error": "In our tests on 54 crystals with direct gaps over 1.2 eV, it missed the refractive index measured below the gap by 3% on average, while Abbe numbers were about a quarter too high, and absorption near the edge was often only half the measured."}, "notes": ["If p, d or f levels of Au and Bi form a band edge, spin–orbit coupling mixes them, which can brighten a weak or forbidden transition, though not one that parity forbids.", "The onsets share the error of HSE06's gap. In our tests on 56 compounds of Tl, Pb or Bi, HSE06 without spin–orbit coupling missed the measured gap by 0.5 eV on average, and was usually too wide.", "The remaining notes are on the crystal's structure and ground state.", "Without spin–orbit coupling, the gap in r²SCAN+rVV10 of a compound of Pb, Bi or Po can be far wider than the real one, as it is in PbTe and Bi₂Te₃.", "With spin–orbit coupling a gap in r²SCAN+rVV10 is usually too narrow, so it needn't be nearer the real one than the gap without."], "caution": "Some of these results are doubtful; see the notes after them.", "structure": {"cell": {"a": 6.472, "c": 30.444}, "sites": [["Cs", "3a", 0, 0, 0], ["Cs", "6c", 0, 0, 0.1402], ["Cs", "6c", 0, 0, 0.2841], ["Au", "3b", 0, 0, 0.5], ["Bi", "6c", 0, 0, 0.4103]], "relaxed_in": "r²SCAN+rVV10", "starting_structure": "a calculated one from the Alexandria database"}, "values": {"refractive_index_at_long_wavelengths": 2.78, "electronic_permittivity": 7.7, "refractive_index_at_589_nm": 4.09, "refractive_index_at_589_nm_by_polarisation": {"across c": 3.32, "along c": 5.31}, "birefringence_at_long_wavelengths": 0.526, "birefringence_at_589_nm": 1.986, "abbe_number": null, "onset_of_direct_absorption_at_1_per_μm_eV": 1.63, "onset_above_band_gap_eV": 0.57, "onset_of_direct_absorption_at_10_per_μm_eV": 1.92, "direct_absorption_at_589_nm_per_μm": 23, "efficiency_of_an_ideal_solar_cell_0.5_μm_thick_by_direct_absorption_percent": 17.2}, "ground_state": {"method": "r²SCAN+rVV10", "program": "dft", "energy_above_hull_meV_per_atom": 0, "magnetic_order": "none"}, "notes_on_the_results": {"notes": ["Every transition is moved up by 0.13 eV, which makes the least direct gap 1.57 eV, as in HSE06. The band gap in HSE06 is 1.06 eV, and without phonons nothing is absorbed between the two.", "The transition across r²SCAN+rVV10's least direct gap, at Γ, is forbidden or nearly so: its Kane energy 2|p|²/m is under 0.01 eV. The first transition at that point whose mean Kane energy is 1 eV or more lies 0.30 eV higher.", "The polarisations' onsets lie close together: their spread, from where one reaches 1 per μm to where all do, is 0.05 eV.", "Up to 9 eV, the mean ε₂, smoothed by 0.1 eV, has peaks of 12 at 2.9 eV and 5.3 at 4.9 eV.", "Light of 589 nm lies above the direct gap, so the index there is the real part of a complex one, which we haven't tested and which can change fast with the wavelength. The mean index doesn't rise from 656 nm to 486, where it is 3.66 and 3.11, so it has no Abbe number.", "Sunlight (AM1.5G) offers 45.4 mA/cm² above the band gap of 1.06 eV, of which a film 500 nm thick on a mirror, with no reflection at its front, absorbs 25.0 by direct transitions. With only the radiative loss of a perfect absorber with that gap, a film's efficiency would be 17.2%. With so indirect a gap a real film also absorbs with a phonon's help, as silicon does, and could be far more efficient.", "Spin–orbit coupling, which is left out, narrows the least direct gap by 0.39 eV, and may move the onsets by as much. A solar cell's efficiency could be far from this one."]}, "run_times": {"this_property": ["HSE06 single point with band energies (8 atoms, 49 k-points, bands at 3 k-points): 29 s on 16 vCPUs (Intel Xeon).", "r²SCAN+rVV10 single point with independent-particle optics (8 atoms, 108 k-points, 108 bands, k·p interpolation between the k-points): 69 s on 4 vCPUs (Intel Xeon).", "r²SCAN+rVV10 single point with independent-particle optics (8 atoms, 108 k-points, 1 k-point for the optics, 16 empty bands): 40 s on 4 vCPUs (Intel Xeon).", "Together these used 15 vCPU-minutes."]}}